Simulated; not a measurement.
{"material": "amorphous Ge₂₈Ga₂₅Se₃₃Te₁₄", "family": "selector and phase-change alloys", "design": {"base": "Se", "second": "Ge", "second_percent": 28, "third": "Te", "third_percent": 14, "fourth": "Ga", "fourth_percent": 25}, "nominal_atomic_percent": {"Ga": 25.0, "Ge": 28.0, "Se": 33.0, "Te": 14.0}, "method": "One cell of this glass, which learned potentials quenched from the melt and DFT then relaxed. One cell's values scatter about the glass's. The melts were cooled under a load, which was chosen to bring six trial glasses near their measured densities. So fast a quench leaves more disorder than a real glass has, and the composition may really crystallise or unmix. VASP then calculated the cells in r²SCAN+rVV10 at one k-point, without spin. A cell counts as relaxed if no force is over 0.15 eV/Å. A learned potential proposes how the ions follow a strain or a field, and directions in which it slides are pinned. That can leave one cell's modulus a fifth too high. The moduli are Voigt's averages, an upper bound. Neighbours are counted within 0.4 Å of the sum of their covalent radii but not across four-membered rings, and their means are over the atoms. The mean bond length averages each kind of bond's median. The formation energy is from the elements' crystals and molecules, whose runs had their own cutoff and k-meshes, with no correction. The electrons' responses are plain r²SCAN's. The spectrum is of independent electrons on a finer mesh, with the empty bands raised by HSE06's shift. Tauc's line is fitted where α is 100,000 to 400,000 per cm. The index is at 1550 nm, from that spectrum alone. The index leaves out the defects' absorption, below the Tauc gap or under 0.25 eV in r²SCAN. A nearly gapless cell's index can be a fifth from the others'.", "check_against_measurements": {"summary": "Against measurements on chalcogenide films and glasses, this method's mean error, and its root-mean-square error in a change, were: density 3% low and 4% (32 cases, and 1 with no value); Young's modulus 14% low and 20% (32 cases); index 7% high and 11% (18 cases); dielectric constant κ 4% high and 24% (8 cases, and 2 with no value); Tauc gap 22% low and 29% (27 cases). Over amorphous materials of all sorts, they were 1% high and 2% for 50 bond lengths, and 1% high and 13% for 53 coordination numbers. Between like materials the Tauc gap did no better than predicting no change. There were too few cases to judge dielectric constant κ. No formation energy or thermal conductivity was compared.", "properties": {"density": {"bar": "met", "least_change_taken_as_resolved": "10%"}, "Young's modulus": {"bar": "missed, with an error in a change of 20%, against a bar of 13% and 44% for predicting no change", "least_change_taken_as_resolved": "22%"}, "refractive index": {"bar": "missed, with an error in a change of 11%, against a bar of 3.5% and 22% for predicting no change", "least_change_taken_as_resolved": "13%"}, "mean bond length": {"bar": "missed, with an error in a change of 2.7% among films, against a bar of 2% and 22% for predicting no change", "least_change_taken_as_resolved": "4%"}, "mean coordination number": {"bar": "missed, with an error in a change of 13% (15% among films), against a bar of 10% and 69% for predicting no change", "least_change_taken_as_resolved": "17%"}}, "failed": {"Tauc gap, between like materials": "an error in a change of 29%, against a bar of 9% and 24% for predicting no change"}}, "atoms_in_the_cell": {"Ga": 26, "Ge": 29, "Se": 34, "Te": 14}, "density_g_per_cm3": 5.1, "youngs_modulus_gpa": 40.457, "mean_coordination": 3.204, "mean_bond_length_angstrom": 2.533, "formation_energy_ev_per_atom": -0.257, "static_dielectric_constant": 19.016, "refractive_index": 3.748, "tauc_gap_ev": 0.749, "bulk_modulus_gpa": 29.262, "shear_modulus_gpa": 15.933, "electronic_dielectric_constant": 11.852, "hse06_gap_between_levels_at_gamma_ev": 0.757, "failures": [], "structure_from_the_learned_potential": {"cubic_cell_side_angstrom": 14.037, "positions_angstrom": {"Ga": [[1.802, 7.716, 5.696], [4.753, 11.845, 10.191], [12.642, 1.797, 3.885], [10.046, 7.766, 3.257], [7.314, 10.492, 12.917], [3.843, 1.507, 10.579], [4.167, 8.55, 12.545], [3.809, 5.445, 3.285], [1.292, 2.926, 1.671], [4.696, 2.174, 3.204], [8.472, 1.923, 0.324], [10.82, 11.081, 1.107], [2.893, 5.258, 10.965], [12.84, 0.525, 13.987], [3.938, 10.54, 13.942], [9.931, 13.394, 4.506], [1.749, 11.935, 5.433], [6.243, 7.467, 3.943], [6.641, 7.496, 9.7], [2.522, 9.128, 3.089], [6.914, 3.534, 10.852], [7.097, 14.019, 11.808], [9.088, 9.224, 6.585], [11.745, 4.57, 1.057], [7.332, 11.045, 2.971], [13.617, 3.613, 8.971]], "Ge": [[8.948, 5.68, 6.434], [9.937, 8.126, 13.884], [11.281, 7.436, 9.698], [1.434, 1.633, 10.693], [13.283, 8.915, 9.115], [11.566, 7.204, 12.189], [9.197, 11.682, 6.085], [0.801, 11.933, 7.739], [1.373, 7.028, 0.351], [0.747, 7.395, 7.898], [11.477, 0.883, 7.176], [13.863, 13.82, 10.847], [3.835, 13.646, 5.33], [3.138, 9.001, 10.245], [9.753, 4.022, 4.604], [0.07, 10.527, 13.906], [11.001, 5.438, 8.135], [6.969, 1.759, 6.218], [13.536, 13.945, 8.388], [1.35, 13.562, 3.216], [3.471, 12.21, 12.221], [7.053, 14.01, 8.008], [1.003, 11.905, 11.899], [4.567, 2.162, 5.632], [8.774, 1.65, 4.534], [13.604, 10.686, 4.379], [5.144, 4.681, 6.464], [8.529, 5.607, 12.952], [1.112, 10.484, 9.855]], "Se": [[8.369, 5.372, 10.471], [7.139, 11.821, 10.841], [8.946, 13.976, 13.247], [1.084, 1.859, 8.18], [12.845, 12.387, 1.14], [7.444, 3.839, 7.424], [10.802, 7.88, 5.485], [3.503, 6.216, 13.1], [11.851, 0.431, 11.854], [0.348, 8.3, 3.816], [9.263, 12.406, 2.324], [9.829, 5.41, 2.413], [6.962, 3.526, 13.323], [6.103, 11.461, 0.788], [1.1, 1.208, 0.024], [6.597, 8.258, 12.395], [3.628, 3.703, 1.564], [7.761, 1.437, 10.003], [11.612, 8.814, 1.683], [12.319, 13.64, 4.795], [4.3, 7.618, 2.282], [11.113, 4.821, 12.763], [2.384, 5.424, 5.142], [13.484, 5.42, 7.334], [12.075, 3.78, 5.0], [7.87, 8.636, 2.51], [1.034, 2.01, 3.914], [2.867, 6.821, 9.057], [2.102, 10.879, 1.464], [9.803, 10.477, 12.989], [6.128, 5.002, 4.026], [4.61, 3.75, 9.983], [4.757, 9.935, 8.781], [0.038, 5.049, 1.57]], "Te": [[3.489, 9.808, 5.426], [12.687, 10.508, 7.015], [6.62, 12.052, 5.354], [9.803, 13.012, 8.269], [0.603, 4.05, 11.39], [9.26, 9.025, 9.253], [4.234, 13.889, 8.606], [4.698, 0.522, 12.856], [7.181, 1.331, 2.496], [0.129, 7.535, 12.071], [3.942, 13.713, 2.628], [6.688, 8.044, 6.406], [11.234, 1.99, 1.521], [11.144, 3.092, 9.408]]}}, "structure_relaxed_by_dft": {"cubic_cell_side_angstrom": 13.979, "positions_angstrom": {"Ga": [[1.797, 7.699, 5.656], [4.74, 11.85, 10.126], [12.64, 1.778, 3.874], [9.997, 7.673, 3.215], [7.356, 10.471, 12.874], [3.816, 1.514, 10.569], [4.238, 8.479, 12.494], [3.838, 5.403, 3.224], [1.301, 2.891, 1.644], [4.632, 2.134, 3.264], [7.84, 2.0, 0.263], [10.837, 11.033, 1.126], [2.874, 5.258, 10.901], [12.793, 0.498, 13.955], [3.996, 10.463, 13.876], [9.99, 13.327, 4.491], [1.429, 11.787, 5.231], [6.245, 7.418, 3.88], [6.614, 7.45, 9.646], [2.437, 9.054, 3.061], [6.828, 3.595, 10.798], [7.078, 0.019, 11.785], [9.024, 9.141, 6.527], [11.746, 4.497, 1.094], [7.348, 10.995, 2.94], [13.572, 3.593, 8.907]], "Ge": [[8.89, 5.68, 6.434], [9.939, 8.159, 13.641], [11.28, 7.368, 9.606], [1.409, 1.688, 10.76], [13.296, 8.851, 9.133], [11.614, 7.186, 12.084], [9.194, 11.618, 6.028], [0.816, 11.891, 7.665], [1.419, 6.994, 0.365], [0.789, 7.351, 7.873], [11.382, 0.927, 7.198], [13.826, 13.78, 10.805], [3.786, 13.535, 5.305], [3.17, 8.982, 10.224], [9.718, 4.004, 4.639], [0.031, 10.49, 13.813], [10.998, 5.37, 8.025], [6.933, 1.744, 6.28], [13.479, 13.892, 8.356], [1.364, 13.474, 3.199], [3.483, 12.138, 12.174], [7.041, 13.891, 8.017], [1.034, 11.88, 11.869], [4.509, 2.176, 5.7], [8.786, 1.628, 4.619], [13.28, 10.501, 4.351], [5.102, 4.712, 6.368], [8.494, 5.694, 13.047], [1.132, 10.477, 9.802]], "Se": [[8.362, 5.4, 10.538], [7.136, 11.815, 10.813], [8.919, 0.232, 13.257], [1.103, 1.854, 8.158], [12.859, 12.338, 1.227], [7.376, 3.864, 7.457], [10.744, 7.769, 5.447], [3.54, 6.149, 13.054], [11.775, 0.266, 11.835], [0.291, 8.16, 3.775], [9.266, 12.361, 2.303], [9.779, 5.319, 2.41], [6.536, 3.688, 13.25], [6.138, 11.461, 0.77], [1.101, 1.238, 13.9], [6.693, 8.217, 12.342], [3.624, 3.651, 1.531], [7.694, 1.485, 9.986], [11.53, 8.687, 1.59], [12.356, 13.576, 4.847], [4.29, 7.611, 2.275], [11.072, 4.828, 12.771], [2.438, 5.396, 5.114], [13.53, 5.369, 7.244], [12.057, 3.762, 5.002], [7.845, 8.561, 2.435], [1.083, 1.98, 3.9], [2.946, 6.827, 9.001], [2.093, 10.769, 1.394], [9.853, 10.549, 12.887], [6.164, 4.975, 3.93], [4.545, 3.76, 9.865], [4.811, 9.91, 8.756], [0.078, 5.028, 1.595]], "Te": [[3.391, 9.864, 5.363], [12.598, 10.424, 7.065], [6.584, 11.953, 5.307], [9.758, 12.935, 8.258], [0.542, 4.131, 11.344], [9.208, 8.942, 9.206], [4.068, 13.845, 8.564], [4.647, 0.502, 12.865], [7.126, 1.3, 2.588], [0.242, 7.582, 11.982], [3.941, 13.624, 2.561], [6.573, 8.02, 6.343], [11.259, 1.928, 1.589], [11.107, 3.039, 9.393]]}}, "run_times": ["melt and quench on a learned NEP in LAMMPS, and an anneal on PET-MAD-S 1.6, 6 runs (97 to 103 atoms): 1,043 to 1,399 s each on 4 vCPUs (AMD EPYC, Intel Xeon).", "r²SCAN+rVV10 relaxation in VASP, 6 runs (97 to 103 atoms): 397 to 1,332 s each on 16 vCPUs (AMD EPYC, Intel Xeon).", "r²SCAN response to a field in VASP, 4 runs (97 to 103 atoms): 1,297 to 2,979 s each on 16 vCPUs (AMD EPYC, Intel Xeon).", "r²SCAN+rVV10 force constants in VASP, 4 runs (97 to 103 atoms): 366 to 672 s each on 16 vCPUs (AMD EPYC, Intel Xeon).", "r²SCAN+rVV10 elastic constants in VASP, 6 runs (97 to 103 atoms): 656 to 1,108 s each on 16 vCPUs (AMD EPYC, Intel Xeon).", "HSE06 levels in VASP, 4 runs (97 to 103 atoms): 188 to 264 s each on 16 vCPUs (AMD EPYC).", "r²SCAN optical spectrum in VASP, 4 runs (97 to 103 atoms): 385 to 535 s each on 16 vCPUs (AMD EPYC, Intel Xeon)."]}